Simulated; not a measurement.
{"formula": "V2O3", "space_group": "P-1", "property": "electronic permittivity and Born charges", "method": {"name": "HSE06 perturbation theory, with the ions held, on the structure from r²SCAN+U (U = 1 eV on V), in its magnetic order", "program": "dft", "known_error": "In our tests of HSE06 on 15 magnetic insulators, beside four in which it gave no value or didn't finish, the electronic permittivity was typically 6% from the measured one, and no crystal's mean error was much over 10%, except in two compounds of Eu, whose values were 20 and 51% too high."}, "notes": ["The indices and the reflectance, at normal incidence, hold well below the gap and above the vibrations, and the polarisability is by Clausius and Mossotti's relation. A single permittivity is a mean over directions, and the single index and the reflectance follow from the mean electronic permittivity. The principal indices are listed lowest first, and the birefringence is their spread.", "Tensors have x along a and y in the plane of a and b, and a Born tensor is that of the atom at its site's listed position, with a row for each direction of the field. An element's sites are numbered in the structure's order.", "The structure's stability wasn't tested in HSE06.", "The remaining notes are on the crystal's structure and ground state.", "In our tests on oxides, the gap in r²SCAN with a U missed measured ones by 0.5 eV on average, and was about as often too wide as too narrow.", "r²SCAN+U can choose the wrong magnetic order, or give one to a crystal that really has none.", "With a U, an order of the d orbitals can distort a crystal far more than it really does."], "caution": "Some of these results are doubtful; see the notes after them.", "values": {"electronic_permittivity": 5.52, "refractive_index": 2.35, "principal_refractive_indices": [2.262, 2.378, 2.404], "birefringence": 0.141, "reflectance_below_the_gap": 0.162, "electronic_polarisability_Å3_per_formula_unit": 7.45, "electronic_permittivity_tensor": [[5.67, 0.04, 0.17], [0.04, 5.69, 0.09], [0.17, 0.09, 5.18]], "born_charges_e": [{"site": "V1", "mean": 3.72, "tensor": [[4.16, 0.11, 0.03], [0.44, 3.23, -0.12], [0.01, 0.06, 3.76]]}, {"site": "V2", "mean": 3.56, "tensor": [[3.29, 0.17, 0.27], [-0.09, 4.24, 0.49], [0.33, 0.11, 3.15]]}, {"site": "O1", "mean": -2.35, "tensor": [[-2.23, -0.03, -0.09], [0.02, -1.92, 0.15], [-0.18, 0.32, -2.89]]}, {"site": "O2", "mean": -2.39, "tensor": [[-2.37, 0.09, -0.13], [0, -2.1, 0.32], [-0.07, 0.2, -2.7]]}, {"site": "O3", "mean": -2.54, "tensor": [[-2.86, -0.35, -0.08], [-0.36, -3.45, -0.85], [-0.1, -0.68, -1.32]]}]}, "structure": {"cell": {"a": 2.959, "b": 5.776, "c": 6.533, "alpha": 105.51, "beta": 91.7, "gamma": 103.98}, "sites": [["V", "2i", 0.1267, 0.28, 0.3242], ["V", "2i", 0.3516, 0.6992, 0.1725], ["O", "2i", 0.1562, 0.3152, 0.0345], ["O", "2i", 0.221, 0.4163, 0.641], ["O", "2i", 0.4702, 0.951, 0.7099]], "relaxed_in": "r²SCAN+U (U = 1 eV on V)", "starting_structure": "a calculated one from the Open Quantum Materials Database"}, "ground_state": {"method": "r²SCAN+U", "program": "dft", "energy_above_hull_meV_per_atom": 29, "magnetic_order": "antiferromagnetic"}, "notes_on_the_results": {"notes": ["Where the gap without exact exchange is narrow or closed, as it is here, HSE06's electronic permittivity can be far off.", "The remaining notes are on the crystal's structure and ground state.", "The crystal's relaxation began in space group C2/m with 10 atoms in the primitive cell, and didn't keep that symmetry.", "The crystal lies 29 meV per atom above another structure of this formula, a measured one (COD 1532125) in space group C2/c.", "Against the structure on which the magnetic orders were first compared, the lowest one's relaxation strains the crystal by up to 2.9% and shifts atoms by up to 0.06 Å."]}, "run_times": {"this_property": ["HSE06 single point (20 atoms, 45 k-points, spin-polarised): 13 min on 16 vCPUs (Intel Xeon).", "HSE06 DFPT permittivity and Born charges with their ground state (20 atoms, 45 k-points, further k-points of its own for the field's response, spin-polarised): 8.8 min on 32 vCPUs (Intel Xeon).", "Together these used 8.3 vCPU-hours."]}}